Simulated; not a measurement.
{"material": "amorphous Ge₂₀In₈Se₇₂", "nominal_atomic_percent": {"Ge": 20.0, "In": 8.0, "Se": 72.0}, "how_its_cells_were_made": "A learned potential (a NEP) cooled 6 melts of about 100 atoms (starting temperature 1200 K) at 0.7 K/ps, under 0.3 GPa, and another, PET-MAD, annealed them. VASP, in r²SCAN+rVV10 without spin, then relaxed each glass's atoms and volume at 0 K. The melts were cooled under a load, which was chosen to bring six trial glasses near their measured densities. So fast a quench leaves more disorder than a real glass has, and the composition may really crystallise or unmix.", "cell": "Number 1 of 6. One cell's values scatter about the glass's.", "atoms_in_the_cell": {"Ge": 20, "In": 8, "Se": 72}, "structure": {"method": "A learned potential's quench, last relaxed in r²SCAN+rVV10 by our DFT code.", "cubic_cell_side_angstrom": 14.483, "positions_angstrom": {"Ge": [[3.07, 2.12, 7.48], [9.84, 2.06, 6.52], [10.35, 9.07, 13.72], [0.42, 8.57, 7.34], [10.98, 13.97, 5.24], [1.42, 14.42, 5.11], [0.27, 11.04, 5.54], [13.38, 14.09, 11.82], [0.67, 7.08, 12.67], [13.35, 5.37, 6.75], [4.1, 11.42, 10.52], [5.1, 3.61, 12.87], [10.35, 5.01, 8.31], [4.69, 3.38, 1.57], [7.99, 8.64, 1.88], [13.72, 12.92, 2.62], [4.47, 4.71, 9.37], [7.87, 7.42, 9.29], [2.04, 14.04, 9.95], [8.58, 13.44, 7.96]], "In": [[10.52, 10.22, 10.56], [5.71, 11.03, 3.35], [10.25, 5.6, 1.08], [9.82, 2.14, 2.5], [7.15, 10.46, 9.46], [12.0, 2.26, 13.8], [8.11, 2.63, 13.8], [0.55, 4.51, 0.68]], "Se": [[3.47, 14.34, 8.04], [8.52, 0.59, 0.8], [7.29, 10.74, 1.25], [5.03, 3.07, 6.52], [2.2, 6.24, 14.22], [0.53, 11.01, 3.2], [3.3, 0.24, 11.82], [3.91, 12.93, 2.71], [12.11, 1.34, 6.21], [7.63, 11.8, 4.91], [13.02, 9.62, 6.32], [8.8, 4.47, 2.84], [1.8, 11.72, 10.14], [4.44, 9.95, 12.38], [0.19, 14.35, 13.83], [0.95, 6.45, 6.44], [2.15, 9.93, 6.44], [1.85, 9.69, 0.36], [6.6, 2.2, 11.75], [3.6, 13.4, 5.04], [6.38, 4.55, 0.26], [3.47, 2.47, 14.24], [4.59, 5.52, 11.59], [8.63, 7.44, 14.3], [11.43, 9.62, 1.34], [3.5, 4.98, 2.83], [4.4, 6.82, 8.24], [6.03, 14.4, 1.9], [9.44, 11.0, 12.8], [6.68, 13.22, 6.55], [13.17, 12.74, 0.32], [1.56, 3.65, 2.88], [9.04, 5.57, 10.16], [0.5, 0.39, 2.97], [14.19, 3.52, 12.87], [13.14, 5.71, 12.43], [12.28, 2.05, 1.85], [13.27, 6.51, 3.57], [13.3, 11.76, 11.64], [14.43, 0.67, 9.95], [10.43, 12.36, 6.9], [13.82, 3.95, 8.58], [11.26, 0.6, 11.98], [14.46, 8.68, 9.67], [14.4, 13.19, 6.48], [11.65, 3.19, 9.13], [10.17, 8.41, 2.92], [6.89, 8.46, 11.13], [8.94, 0.75, 4.67], [4.6, 8.71, 3.52], [12.86, 6.16, 1.29], [11.64, 8.2, 11.95], [5.2, 13.51, 11.15], [9.24, 4.31, 6.31], [9.27, 9.19, 8.37], [12.86, 4.37, 4.64], [8.9, 1.23, 8.52], [10.17, 4.13, 13.31], [6.13, 3.2, 8.6], [4.85, 10.63, 8.45], [1.74, 7.32, 10.54], [11.49, 12.57, 3.45], [11.64, 6.83, 7.54], [8.3, 12.67, 10.17], [2.42, 3.51, 9.28], [6.57, 7.42, 3.37], [14.44, 9.21, 13.51], [6.53, 6.93, 7.34], [1.3, 2.15, 5.94], [12.24, 11.83, 9.52], [5.55, 1.81, 3.15], [3.14, 11.32, 13.84]]}}, "density": {"method": "The volume that VASP's r²SCAN+rVV10 gave after the learned potential's quench.", "known_error": "It was about 4% under the measured density in 32 chalcogenide glasses and films.", "g_per_cm3": 4.4}, "thermal_conductivity": {"method": "Calculated by the harmonic theory of Allen and Feldman, in r²SCAN+rVV10 without spin, by our plane-wave PAW DFT code. That relaxed the cell's atoms again at its volume, to 0.003 eV/Å, and found its force constants by perturbation theory, at 300 eV and Γ. They were interpolated to 4×4×4 wavevectors, with the long-ranged forces of the Born charges. A mode's diffusivity sums its couplings to the others by the heat flux, and we gave that sum's delta function a Gaussian's standard deviation of 0.39 meV, which is four spacings of the lower half of the modes. The modes have Bose–Einstein statistics, and the structure is frozen at every temperature. Anharmonicity, the long free paths of sound waves, any electrons' heat and a film's interfaces are left out.", "known_error": "It usually reads low, and it failed its check on changes. For about 35 chalcogenide glasses and films at room temperature, it gave a median of about 0.75 of the measured value, and 0.6 to 1.15 for eight in ten. Most bulk selenides read about 0.7, as did Ge₂Sb₂Te₅, the best-measured film, while one laboratory's films and two Te-rich glasses mostly read high. It followed the changes among bulk Ge–Ga–Se glasses, but among like tellurides it did worse than assuming none. Other temperatures are unchecked, and many such glasses soften or crystallise below 600 K.", "at_300_k_w_per_m_k": 0.146, "along_x_y_and_z_at_300_k_w_per_m_k": [0.138, 0.156, 0.144], "by_temperature_w_per_m_k": {"100 K": 0.132, "150 K": 0.14, "200 K": 0.143, "250 K": 0.145, "300 K": 0.146, "400 K": 0.147, "500 K": 0.148, "600 K": 0.148}}, "dielectric_response": {"method": "Perturbation theory in r²SCAN+rVV10 by our DFT code, on one shifted k-point, with the ions' part from the harmonic modes at Γ. One soft mode can dominate that part in a cell.", "known_error": "These weren't checked against measurements, and defect levels in a quenched cell's gap can inflate them. In 99 chalcogenide cells the electronic constant was a median 6% above that of a method in VASP, and the static one 9%.", "electronic_dielectric_constant": 6.65, "static_dielectric_constant": 11.3, "mean_born_charges_e": {"Ge": 2.42, "In": 2.71, "Se": -0.97}}, "run_times": ["r²SCAN+rVV10 relaxation, perturbation theory with a field and Allen–Feldman sums in our DFT code (100 atoms): 1,276 s on 16 vCPUs (AMD EPYC)."]}